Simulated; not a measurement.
{"formula": "CsPrP4O12", "space_group": "P2_1", "property": "orbital make-up of the electronic states", "method": {"name": "r²SCAN, with Löwdin's projections of the states", "program": "our DFT code", "known_error": "In our tests on 61 crystals, our DFT code and VASP agreed within 0.05 eV on a centre and 1 point on a share nine times in ten, but another choice of orbitals often changes a share by 10 to 60% of itself, and typically moves a centre by 0.1 eV, or by 0.3 for an early metal's d and 0.7 for a metal's p."}, "notes": ["Our DFT code projects the states on free atoms' orbitals, made orthogonal by Löwdin's method, and our own script averages over energy, so counts and shares are approximate.", "A shell's centre is the mean energy of the middle 80% of its filled states, over all its element's atoms, and its marks are the means around their 10% and 90% points. Its count includes its share of the bonds, so a formally empty shell has one too.", "What a shell has below the lowest energy that is counted, as in the 2s bands of N, O and F, is left out, so its count can be short.", "Energies are from the valence-band top, and states are counted down to −12 eV, or −17 for Cs 5p. A shell may have gaps between its marks, so its centre is a mean and needn't be a level. Weight in a distant band can pull a mark far out, and the centre too.", "The shares of the highest filled and the lowest empty state are means over any states that are degenerate with them. Those within 0.3 eV can differ, since a flatter band nearby can outweigh that state.", "The empty d shell of Cs isn't projected on, so the other atoms' shares take in part of that weight.", "The d shell of Pr is wide enough to take in part of the neighbours' states, so its weight in the filled states can be too high.", "These states are calculated without spin–orbit coupling, which would split Cs 5p.", "The remaining notes are on the crystal's structure and ground state.", "A real form can lie above another if it is made at high pressure or temperature. DFT can also misrank two forms, as r²SCAN puts rutile above anatase, and hcp Co above bcc.", "Pr is calculated as trivalent, with its 4f electrons held in the core, so their moment and levels are left out. Its PAW file is pslibrary's, regenerated with an added f projector that was set by agreement with VASP.", "Pr's filled 4f level can really lie above the anions' bands, and narrow the gap greatly.", "The gap in r²SCAN is usually too narrow, unless a real 4f level lies inside it."], "caution": "Some of these results are doubtful; see the notes after them.", "values": {"filled_shells": {"Cs 5p": {"electrons_per_atom": 6.0, "centre_eV": -5.59, "lower_mark_eV": -5.9, "upper_mark_eV": -4.7}, "Pr 5d": {"electrons_per_atom": 1.1, "centre_eV": -3.45, "lower_mark_eV": -5.6, "upper_mark_eV": -0.9}, "P 3p": {"electrons_per_atom": 1.1, "centre_eV": -5.45, "lower_mark_eV": -9.9, "upper_mark_eV": -1.7}, "O 2p": {"electrons_per_atom": 5.0, "centre_eV": -2.65, "lower_mark_eV": -6.8, "upper_mark_eV": -0.5}}, "shares_within_0.3_eV_of_the_valence_band_top_percent": {"O 2p": 97, "P 3p": 1, "Pr 5d": 1, "the rest": 2}, "shares_within_0.3_eV_of_the_conduction_band_bottom_percent": {"Pr 5d": 6, "O 2p": 3, "P 3p": 1, "the rest": 90}, "shares_of_the_highest_filled_state_percent": {"O 2p": 98, "the rest": 1}, "shares_of_the_lowest_empty_state_percent": {"Pr 5d": 4, "O 2p": 2, "the rest": 94}}, "structure": {"cell": {"a": 7.201, "b": 9.274, "c": 8.862, "beta": 99.48}, "sites": [["Cs", "2a", 0.1706, 0.0057, 0.1759], ["Pr", "2a", 0.2986, 0.8412, 0.6974], ["P", "2a", 0.1459, 0.4676, 0.5436], ["P", "2a", 0.1939, 0.4141, 0.2277], ["P", "2a", 0.4163, 0.6147, 0.0708], ["P", "2a", 0.4398, 0.2331, 0.6265], ["O", "2a", 0.0069, 0.87, 0.8159], ["O", "2a", 0.0391, 0.8936, 0.4906], ["O", "2a", 0.1584, 0.6037, 0.6323], ["O", "2a", 0.2259, 0.4984, 0.3882], ["O", "2a", 0.2269, 0.5414, 0.113], ["O", "2a", 0.2912, 0.3583, 0.6395], ["O", "2a", 0.3451, 0.3038, 0.2331], ["O", "2a", 0.3468, 0.0909, 0.5941], ["O", "2a", 0.358, 0.6864, 0.9221], ["O", "2a", 0.4227, 0.7865, 0.4682], ["O", "2a", 0.4253, 0.0094, 0.9096], ["O", "2a", 0.4549, 0.7389, 0.1979]], "relaxed_in": "r²SCAN", "starting_structure": "a measured one from the Crystallography Open Database"}, "ground_state": {"method": "r²SCAN", "program": "our DFT code", "energy_above_hull_meV_per_atom": 6, "magnetic_order_without_4f_moments": "none"}, "notes_on_the_results": {"notes": ["The highest energy at which Cs 5p holds most of the states is −5.54 eV, with no empty range between that and the next filled states.", "The rest of the states lies in shells that aren't named, such as most elements' outer s, or in no orbital, as between the atoms. At the conduction-band bottom it is so large that the named shells are a poor description. Most metals' empty p shells aren't projected on, so their neighbours' counts and shares take in part of that weight.", "The remaining notes are on the crystal's structure and ground state.", "The crystal lies 6 meV per atom above another structure of this formula, a measured one (COD 2213298) in space group P2_1/c."]}, "run_times": {"this_property": ["Our DFT code, r²SCAN single point with density of states (36 atoms, 36 k-points, 336-point k-mesh for the density of states): 3.5 min on 16 vCPUs (AMD EPYC)."]}}